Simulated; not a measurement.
{"formula": "RbTaCl6", "space_group": "R-3m", "property": "spin–orbit splittings at the band edges", "method": {"name": "r²SCAN with spin–orbit coupling", "program": "dft", "known_error": "In our tests on 11 semiconductors with no atom heavier than tellurium, r²SCAN's split-off energies were typically 5% under the measured ones (in Carrier and Wei, arXiv:cond-mat/0403409), while its gaps are usually too narrow, and its spin splittings have had only one test against measurement (Sakano et al., arXiv:1205.3005)."}, "notes": ["The bands, and so the gap, were made self-consistent with spin–orbit coupling, with no atom moved.", "The crystal has an inversion, which with time reversal keeps every level twofold, so no band's spins are split.", "Coordinates of k are in the reciprocal axes of the conventional cell.", "The remaining notes are on the crystal's structure and ground state.", "The gap of a halide in r²SCAN+rVV10 is typically 25 to 35% too narrow, by our tests."], "structure": {"cell": {"a": 9.464, "c": 8.601}, "sites": [["Rb", "3a", 0, 0, 0], ["Ta", "3b", 0, 0, 0.5], ["Cl", "18h", 0.1169, 0.8831, 0.6591]], "relaxed_in": "r²SCAN+rVV10", "starting_structure": "a calculated one from the Open Quantum Materials Database"}, "values": {"r²SCAN_gap_without_the_coupling_eV": 2.73, "r²SCAN_gap_with_the_coupling_eV": 2.66, "valence_top_at": "Γ", "conduction_bottom_at": "zone-boundary point k = (0.5, 0.5, 0)", "valence_spin_splitting_meV": 0, "valence_spin_splitting_coefficient_α_eV_Å": 0, "conduction_spin_splitting_meV": 0, "conduction_spin_splitting_coefficient_α_eV_Å": 0}, "ground_state": {"method": "r²SCAN+rVV10", "program": "dft", "energy_above_hull_meV_per_atom": 18, "magnetic_order": "none"}, "notes_on_the_results": {"notes": ["Without the coupling, neither edge is a threefold level that lies clear of the other bands, so no split-off energy is given.", "The remaining notes are on the crystal's structure and ground state.", "The crystal lies 18 meV per atom above another structure of this formula, one from the Materials Project in space group C2/c."]}, "run_times": {"this_property": ["r²SCAN single point, 2 runs (8 atoms): 7 s (54 k-points) and 11 s (160 k-points) on 4 vCPUs (Intel Xeon).", "r²SCAN single point with band energies, 3 runs (8 atoms, 54 k-points): from 6 s (bands at 11 k-points) to 12 s (bands at 56 k-points) on 4 vCPUs (Intel Xeon), summing to 27 s.", "r²SCAN+SOC single point with band energies (8 atoms, 54 k-points, with a search for the band edges over many further k-points): 6 s on 16 vCPUs (Intel Xeon).", "Together these used 4.6 vCPU-minutes."]}}